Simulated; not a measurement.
{"formula": "Zr3AgN", "space_group": "Cmcm", "property": "optical response and colour of a metal", "method": {"name": "r²SCAN", "program": "dft", "known_error": "In our tests on 21 metals, its reflectance near 633 nm missed the measured one by 4 percentage points in the median, but by 19 to 28 in copper, TiN and AuAl₂, and in an earlier test by 38 in VN."}, "notes": ["The spectrum is that of independent particles, without local fields or spin–orbit coupling. The free electrons' damping isn't calculated, but taken as 0.1 eV. The transitions between bands are smeared by 0.1 eV, and their lifetimes, which would smooth peaks and dips, are left out.", "A reflectance is a flat surface's at normal incidence, and the colour is that of its mirror reflection in daylight. They and ε are means over polarisations. The film is free-standing and has that mean ε, and the sunlight is AM1.5G. The sphere is far smaller than the wavelength, and a value for a range is a mean over photon energy.", "r²SCAN puts the filled d bands of Ag too high, so any transitions from them begin too low, in a true metal by some tenths of an eV.", "The lowest plasmon is taken as the first energy at which ε₁ rises through zero with an ε₂ under 2, or under 5 if that zero is sharp. The strongest peak of energy loss can lie far higher. Over 8 eV ε₁ often grazes zero, so the plasmon can be many eV wide, and another zero could have counted. Its energy hasn't been tested against measurement."], "structure": {"cell": {"a": 3.342, "b": 11.696, "c": 9.062}, "sites": [["Zr", "4c", 0, 0.0461, 0.25], ["Zr", "8f", 0, 0.3768, 0.0473], ["Ag", "4c", 0, 0.7494, 0.25], ["N", "4a", 0, 0, 0]], "relaxed_in": "r²SCAN", "starting_structure": "a calculated one from the Alexandria database"}, "values": {"unscreened_plasma_energy_of_free_electrons_eV": 3.14, "least_unscreened_plasma_energy_over_polarisations_eV": 2.68, "polarisation_of_plasmon_and_onset": "along a", "lowest_plasmon_eV": 14.88, "interband_onset_eV": null, "reflectance_percent": {"450 nm": 45, "550 nm": 56, "633 nm": 56, "650 nm": 56}, "permittivity_at_633_nm": {"ε1": -0.51, "ε2": 22}, "interband_ε2": {"0.5 eV": 37, "0.75 eV": 32, "1 eV": 29, "1.25 eV": 25, "1.5 eV": 24, "2 eV": 22, "3 eV": 11, "5 eV": 8.1}, "plasmonic_quality_−ε1/ε2_at_633_nm": 0.02, "colour_CIELAB": {"L*": 79, "a*": -2, "b*": 10, "C*": 10}, "sunlight_absorbed_by_an_opaque_piece_percent": 46, "daylight_through_a_10_nm_film_percent": 25, "width_of_hyperbolic_range_eV": 0.0, "absorption_of_a_small_sphere_in_water_um2_per_um3": {"400 to 700 nm": 18, "700 to 1350 nm": 5.0}, "mean_interband_ε2_from_800_to_2500_nm": 29}, "ground_state": {"method": "r²SCAN", "program": "dft", "energy_above_hull_meV_per_atom": 0, "magnetic_order": "none"}, "notes_on_the_results": {"notes": ["The free electrons' plasma energy is 3.14 eV (3.8 along a, 2.7 along b and 2.8 along c). The plasmon is given for light polarised along a, where the crystal conducts best. That polarisation's ε₁ first rises through zero at 1.01 eV, but with an ε₂ of 24 that is too damped to count as a plasmon. The lowest zero that is sharp, or has little loss, is the plasmon at 14.88 eV.", "For light polarised along a, the ε₂ of the transitions between bands is already over 1 at 0.3 eV, the lowest energy that is looked at, so no onset is given. A clear window, in which it stays under 1 just above the plasmon, is looked for only where the plasmon lies under 5 eV.", "At 633 nm, by axis, ε is −2.8 + 21i along a, 0.56 + 23i along b and 0.69 + 23i along c. Depending on the polarisation, it reflects 57% along a, 56% along b and 55% along c, a contrast of 2 points.", "The absorption of a small sphere of it in water has no strong, clear peak between 0.5 and 5 eV, but rises to 51 μm² per μm³ by 5 eV. The sphere's plasmon needs ε₁ near −3.5 and a small ε₂.", "From 2.62 eV to 3.74 eV, ε₁ is negative for one polarisation and positive for another, and that is the widest of several such stretches. But to count as hyperbolic it has to be larger in size than ε₂ in both, and no such range is 0.05 eV wide. Within that stretch it comes nearest at 3.44 eV, where ε is −1.4 + 9.7i along a, 0.13 + 8.3i along b and 2.1 + 8.4i along c."]}, "run_times": {"this_property": ["r²SCAN single point with independent-particle optics (10 atoms, 432 k-points, 216-point k-mesh for the optics, 145 bands, k·p interpolation between the k-points): 1.9 min on 4 vCPUs (AMD EPYC)."]}}